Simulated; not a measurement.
{"formula": "CuZn4", "space_group": "Cm", "property": "electric field gradients and quadrupole couplings", "method": {"name": "r²SCAN", "program": "dft", "known_error": "In our tests on 74 crystals, 83 quadrupole couplings of various elements lay typically 10% from the measured ones, and within 25% four times in five, though small ones can be far off."}, "notes": ["The gradients are for atoms at rest. Vzz is the tensor's principal value of largest size. A coupling is the size of eQVzz/h, for the isotope's tabulated quadrupole moment Q (Stone, IAEA, INDC(NDS)-0833, 2021). A site's number counts its element's sites in the structure's order.", "The remaining notes are on the crystal's structure and ground state.", "Another structure of this formula, one from Alexandria in space group I4/m, lies 6 meV per atom below the crystal."], "caution": "Some of these results are doubtful; see the notes after them.", "structure": {"cell": {"a": 8.58, "b": 4.08, "c": 5.021, "beta": 125.15}, "sites": [["Cu", "2a", 0, 0, 0], ["Zn", "2a", 0.0308, 0, 0.5249], ["Zn", "2a", 0.3269, 0, 0.1007], ["Zn", "2a", 0.3811, 0, 0.6542], ["Zn", "2a", 0.6789, 0, 0.33]], "relaxed_in": "r²SCAN", "starting_structure": "a calculated one from the Alexandria database"}, "values": {"sites": {"Cu": {"Vzz_1e21_V_per_m2": -1.83, "asymmetry": 0.94, "Vzz_axis": "towards a neighbouring Zn", "isotope": "63Cu", "quadrupole_coupling_size_MHz": 9.75, "highest_NQR_line_MHz": 5.55}, "Zn1": {"Vzz_1e21_V_per_m2": -4.56, "asymmetry": 0.63, "isotope": "67Zn", "quadrupole_coupling_size_MHz": 13.5, "highest_NQR_line_MHz": 3.78}, "Zn2": {"Vzz_1e21_V_per_m2": 3.64, "asymmetry": 0.23, "isotope": "67Zn", "quadrupole_coupling_size_MHz": 10.7, "highest_NQR_line_MHz": 3.19}, "Zn3": {"Vzz_1e21_V_per_m2": 4.28, "asymmetry": 0.07, "isotope": "67Zn", "quadrupole_coupling_size_MHz": 12.6, "highest_NQR_line_MHz": 3.79}, "Zn4": {"Vzz_1e21_V_per_m2": 5.46, "asymmetry": 0.04, "isotope": "67Zn", "quadrupole_coupling_size_MHz": 16.1, "highest_NQR_line_MHz": 4.83}}}, "ground_state": {"method": "r²SCAN", "program": "dft", "energy_above_hull_meV_per_atom": 52, "magnetic_order": "none"}, "notes_on_the_results": {"notes": ["By Löwdin's projections, Cu's d orbitals hold 9.82 electrons, and dxy + dx²−y² − (dxz + dyz)/2 − dz² is +0.01, with z along the axis of Vzz. These counts move charge from anions to cations, so they compare only between sites with like neighbours, and to about 0.03 electron. A positive imbalance makes Vzz more positive, but uneven p orbitals, which aren't counted, often outweigh it.", "At Zn1, Zn2, Zn3 and Zn4, a coarser mesh of k-points may change the gradient by up to a quarter, or by 0.04 × 10²¹ V/m² where it is small.", "Where the asymmetry is near 1, Vzz's sign and axis say little."]}, "run_times": {"this_property": ["r²SCAN single point with electric field gradients, 2 runs (5 atoms): 31 s (2,816 k-points) and 38 s (5,600 k-points) on 16 vCPUs (Intel Xeon).", "r²SCAN single point (5 atoms, 1,152 k-points): 39 s on 4 vCPUs (Intel Xeon).", "Together these used 21 vCPU-minutes."]}}